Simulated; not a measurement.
{"formula": "GaAlP2", "space_group": "P-4m2", "property": "point defect", "of": {"defect": "O on P's site"}, "method": {"name": "HSE06 supercell at one k-point, with the atoms held where r²SCAN left them after a search in PBEsol, and corrected for its size", "program": "VASP 6.6.1, with our DFT code for the band gap and the permittivities, and pydefect 0.10.1 for the correction", "known_error": "Twenty donors' levels were 0.13 eV from measured ones on average, but the eight deeper than 0.1 eV were 0.3 off and the worst 1.2."}, "notes": ["Charges from +1 to −3 were calculated, in a supercell of 48 atoms whose images lie 10.2 Å apart. There, at one mean-value k-point, away from Γ, VASP relaxed 18 defect structures with PBEsol, and then, with r²SCAN, the best at each charge that the defect held. A relaxation stops, often at its first step in the second functional, once it is predicted to gain under 4 meV more in the first or 8 meV in the second, and that gain is counted. One that runs out of steps may have up to 50 meV left. The size correction (after Kumagai and Oba) uses a static permittivity of 10.4 to 10.5 by axis.", "Only the nearest neighbours are listed, so longer bonds may be left out.", "The remaining notes are on the crystal's structure and ground state.", "The gap in r²SCAN is typically 20 to 30% too narrow, by our tests."], "caution": "Some of these results are doubtful; see the notes after them.", "structure": {"cell": {"a": 3.867, "c": 5.464}, "sites": [["Ga", "1a", 0, 0, 0], ["Al", "1c", 0.5, 0.5, 0.5], ["P", "2g", 0, 0.5, 0.2501]], "relaxed_in": "r²SCAN", "starting_structure": "a calculated one from the Materials Project"}, "values": {"host_band_gap_eV": 2.29, "stable_charges": [1, -1], "transition_levels": [{"charges": "+1/-1", "above_valence_band_eV": 1.54, "below_conduction_band_eV": 0.74}]}, "ground_state": {"method": "r²SCAN", "program": "our DFT code", "energy_above_hull_meV_per_atom": 4, "magnetic_order": "none"}, "notes_on_the_results": {"notes": ["VASP then ran HSE06 on four of the defect's structures and on the perfect cell, with the atoms held. Those are the states that were stable in r²SCAN or might become so, and the hybrid hasn't tested any other charge. The valence-band top is the perfect cell's highest level, moved by r²SCAN's step from its k-point to the true top, and the gap of 2.3 eV is HSE06's by our DFT code.", "As the Fermi level rises through the gap, the defect's charge goes from +1 to −1. (+1/−1) lies 1.54 eV above the valence-band top and 0.74 eV below the conduction-band bottom. It takes more than one electron at once (negative U), and there the charge 0 lies 0.11 eV higher.", "Counting from the valence-band top, the study from r²SCAN's energies, in the same gap, has (+1/0) at 1.46 eV; (0/−1) unsettled at 1.55 eV. That study's energy at a charge of 0 isn't plain r²SCAN's, whose self-interaction tends to spread a carrier. The trapped electron's energy is taken from its orbital, as calculated in the same structure without that carrier. Not all of that study's levels are settled.", "At a charge of +1, it has 2 Al at 1.80 Å, where P had 2 Ga at 2.37 Å and 2 Al at 2.37 Å (of which 2 Ga are now 2.93 to 2.97 Å away), and lies 0.5 Å off the site. At a charge of −1, it has 2 Al at 1.74 Å, where P had 2 Ga at 2.37 Å and 2 Al at 2.37 Å (of which 2 Ga are now 2.84 to 2.89 Å away), and lies 1.0 Å off the site.", "With self-interaction taken out, the study in r²SCAN traps an electron 0.83 eV from the conduction-band bottom, at a charge of 0. Methods can differ by half an eV or more on such a carrier, even on one structure.", "Another form of this crystal is 1 meV per atom lower, so this one may be unstable to a distortion that this supercell can't hold."]}, "run_times": {"this_property": ["Our DFT code, r²SCAN single point (4 atoms, 108 k-points): 3 s on 4 vCPUs (AMD EPYC 9R45).", "Our DFT code, HSE06 single point with band energies (4 atoms, 108 k-points, bands at 1 k-point): 12 s on 16 vCPUs (Intel Xeon).", "Our DFT code, r²SCAN single point with band energies (4 atoms, 216 k-points, bands at 4 k-points): 5 s on 4 vCPUs (Intel Xeon 6975P-C).", "Our DFT code, r²SCAN DFPT Γ-point phonons, permittivity and Born charges with their ground state (4 atoms, 245 k-points, 700-point k-mesh for the density and further k-points of its own for the field's response): 22 s on 4 vCPUs (Intel Xeon 6975P-C).", "pydefect, finite-size charge corrections, 24 runs: 1 to 3 s each on 4 vCPUs, summing to 46 s.", "Its runs, timed or not, include those on the perfect crystal, and the semilocal search for the defect's structures."]}}